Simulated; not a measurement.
{"formula": "Sr2Pd6GaSi", "space_group": "C2/m", "property": "Bader charges", "method": {"name": "r²SCAN, with Bader's analysis of the density", "program": "our DFT code", "known_error": "In our tests on over 100 crystals, our DFT code's and VASP's mean charges of an element differed by 0.01 e in the median, and by about 0.3 e at most, in perchlorates, where our DFT code's match a calculation with all the electrons."}, "notes": ["Sites are numbered by element in the order of the structure's list, and are given only where an element's atoms differ by 0.05 e or more.", "A Bader charge is not an oxidation state: in a salt it's usually smaller, and in an alloy it also counts how the atoms share the space.", "Our own script averages the atoms' charges, and gives any maximum of the density on a bond between two like atoms of a non-metal or metalloid to those atoms.", "Electrons between the atoms, as in an electride, count as an atom's unless the density has a maximum there."], "values": {"mean_charges_e": {"Sr": 1.44, "Pd": -0.66, "Ga": 0.31, "Si": 0.78}, "charges_of_unlike_sites_e": {"Pd1": -0.58, "Pd2": -0.7}, "mean_basin_volumes_Å3": {"Sr": 19.3, "Pd": 22.8, "Ga": 16.1, "Si": 12.8}}, "structure": {"cell": {"a": 11.758, "b": 5.697, "c": 7.908, "beta": 129.51}, "sites": [["Sr", "4i", 0.2595, 0, 0.8031], ["Pd", "4i", 0.251, 0, 0.3708], ["Pd", "8j", 0.0205, 0.2445, 0.2849], ["Ga", "2a", 0, 0, 0], ["Si", "2d", 0, 0.5, 0.5]], "relaxed_in": "r²SCAN", "starting_structure": "a calculated one from the Alexandria database"}, "ground_state": {"method": "r²SCAN", "program": "our DFT code", "energy_above_hull_meV_per_atom": 72, "magnetic_order": "none"}, "run_times": {"this_property": ["Our DFT code, r²SCAN single point with Bader charges (10 atoms, 480 k-points): 18 s on 16 vCPUs (AMD EPYC)."]}}